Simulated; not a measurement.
{"material": "amorphous MgSrO₂ on 4H-SiC", "family": "amorphous insulators on GaN and silicon carbide", "design": {"channel": "4H-SiC", "host": "Mg", "guest": "Sr", "share": 0.5, "nitrogen": 0}, "what": "one periodic stack of amorphous MgSrO₂ and 4H-SiC(0001), with two interfaces", "formula": "Mg27Sr27C120H24O66Si120", "method": "Quenched from the melt with the learned potential PET-MAD, and partly relaxed in r²SCAN with the channel's inner planes held. The barriers use this stack's line-up, HSE06 edges for the channel, and dielectric-dependent PBE0 edges for the vibrating glass. The channel is two mirrored halves, whose backs are capped with hydrogen and face each other across a gap.", "check_against_measurements": {"summary": "Barriers for holes were compared with 18 photoemission values from three groups, mostly of simple oxides on GaN. A change of insulator within one group's values was 0.63 eV off, against 1.03 eV for predicting no change, but among the metal oxides alone it was hardly better than predicting no change. Barriers for electrons failed the same check (1.6 eV off, no better than no change), and oxynitrides, the interface's own dipole and the other properties are unchecked.", "properties": {"barrier for holes": {"bar": "missed, with an error in a change of 0.63 eV, where 0.5 was allowed and predicting no change gives 1.03", "least_change_taken_as_resolved": "0.65 eV"}}, "failed": {"barrier for electrons": "an error in a change of 1.63 eV, against a bar of 0.50 and 1.60 for predicting no change"}}, "known_limit": "Against 12 measured cases on GaN and SiC, ten of this method's conduction edges were within about 0.8 eV, as often high as low. MgO's was about 3 eV too low, and that of an oxide of Al and Ti 1.5 eV too high. So a change in the barrier for electrons between insulators was no better than predicting none.", "caveats": ["By our own rule, a cell is partly crystallised if its cations' strongest Bragg peak is over half a perfect crystal's. Glassy ones have 0.15 to 0.4 of it, and some lie between.", "The hybrid's gaps of these glasses can miss those of real films by about 2 eV either way. Silica's is 9.9 eV against a measured 8.9 (Afanas'ev and Stesmans, 2000), and MgO's barriers on GaN are 2.3 eV for holes and 0.1 for electrons, against a measured 1.2 and 2.8 (Supardan and colleagues, 2019)."], "quench_ps": 13.8, "partly_crystallised": false, "strongest_bragg_peak_of_the_cations": 0.308, "barriers_ev": {"electrons": -1.583, "holes": 3.367}, "r2scan_gap_at_one_k_point_ev": 0.566, "largest_force_left_ev_angstrom": 0.075, "structure_from_learned_potential": {"lattice_angstrom": [[9.228, 5.328, 0.0], [-9.228, 5.328, 0.0], [0.0, 0.0, 49.093]], "sites_fractional": [["Si", 0.999, 0.4987, 0.5584], ["Si", 0.1687, 0.833, 0.558], ["Si", 0.0038, 0.0028, 0.5578], ["Si", 0.1712, 0.3381, 0.5582], ["Si", 0.3352, 0.6684, 0.5581], ["Si", 0.3339, 0.1662, 0.5579], ["Si", 0.503, 0.5029, 0.5583], ["Si", 0.6694, 0.8348, 0.5578], ["Si", 0.5043, 0.0027, 0.5598], ["Si", 0.6676, 0.336, 0.5582], ["Si", 0.835, 0.6684, 0.5576], ["Si", 0.8383, 0.168, 0.5579], ["C", 0.1675, 0.6657, 0.5453], ["C", 0.337, 0.0004, 0.5458], ["C", 0.1688, 0.169, 0.5453], ["C", 0.3368, 0.5035, 0.5454], ["C", 0.502, 0.8358, 0.546], ["C", 0.501, 0.3345, 0.5453], ["C", 0.6681, 0.6683, 0.545], ["C", 0.836, 0.0008, 0.5451], ["C", 0.6694, 0.1687, 0.5462], ["C", 0.8336, 0.5006, 0.5453], ["C", 0.0031, 0.8358, 0.5453], ["C", 0.0025, 0.3345, 0.5451], ["Si", 0.1667, 0.6663, 0.507], ["Si", 0.3342, 1.0, 0.5072], ["Si", 0.1668, 0.167, 0.5069], ["Si", 0.3338, 0.5006, 0.507], ["Si", 0.5001, 0.8339, 0.5072], ["Si", 0.5002, 0.3336, 0.507], ["Si", 0.6666, 0.6668, 0.5069], ["Si", 0.8338, 0.0001, 0.5068], ["Si", 0.6668, 0.1669, 0.5073], ["Si", 0.8332, 0.4999, 0.507], ["Si", 0.0005, 0.8339, 0.5069], ["Si", 0.0004, 0.3336, 0.507], ["C", 0.1667, 0.5, 0.4942], ["C", 0.3333, 0.8333, 0.4942], ["C", 0.1667, 1.0, 0.4942], ["C", 0.3333, 0.3333, 0.4942], ["C", 0.5, 0.6667, 0.4942], ["C", 0.5, 0.1667, 0.4942], ["C", 0.6667, 0.5, 0.4942], ["C", 0.8333, 0.8333, 0.4942], ["C", 0.6667, 1.0, 0.4942], ["C", 0.8333, 0.3333, 0.4942], ["C", 0.0, 0.6667, 0.4942], ["C", 0.0, 0.1667, 0.4942], ["Si", 0.1667, 0.5, 0.4556], ["Si", 0.3333, 0.8333, 0.4556], ["Si", 0.1667, 1.0, 0.4556], ["Si", 0.3333, 0.3333, 0.4556], ["Si", 0.5, 0.6667, 0.4556], ["Si", 0.5, 0.1667, 0.4556], ["Si", 0.6667, 0.5, 0.4556], ["Si", 0.8333, 0.8333, 0.4556], ["Si", 0.6667, 1.0, 0.4556], ["Si", 0.8333, 0.3333, 0.4556], ["Si", 0.0, 0.6667, 0.4556], ["Si", 0.0, 0.1667, 0.4556], ["C", 0.1667, 0.6667, 0.4428], ["C", 0.3333, 0.0, 0.4428], ["C", 0.1667, 0.1667, 0.4428], ["C", 0.3333, 0.5, 0.4428], ["C", 0.5, 0.8333, 0.4428], ["C", 0.5, 0.3333, 0.4428], ["C", 0.6667, 0.6667, 0.4428], ["C", 0.8333, 0.0, 0.4428], ["C", 0.6667, 0.1667, 0.4428], ["C", 0.8333, 0.5, 0.4428], ["C", 0.0, 0.8333, 0.4428], ["C", 0.0, 0.3333, 0.4428], ["Si", 0.1667, 0.6667, 0.4043], ["Si", 0.3333, 0.0, 0.4043], ["Si", 0.1667, 0.1667, 0.4043], ["Si", 0.3333, 0.5, 0.4043], ["Si", 0.5, 0.8333, 0.4043], ["Si", 0.5, 0.3333, 0.4043], ["Si", 0.6667, 0.6667, 0.4043], ["Si", 0.8333, 0.0, 0.4043], ["Si", 0.6667, 0.1667, 0.4043], ["Si", 0.8333, 0.5, 0.4043], ["Si", 0.0, 0.8333, 0.4043], ["Si", 0.0, 0.3333, 0.4043], ["C", 1.0, 0.5, 0.3916], ["C", 0.1667, 0.8333, 0.3916], ["C", 0.0, 0.0, 0.3916], ["C", 0.1667, 0.3333, 0.3916], ["C", 0.3333, 0.6667, 0.3916], ["C", 0.3333, 0.1667, 0.3916], ["C", 0.5, 0.5, 0.3916], ["C", 0.6667, 0.8333, 0.3916], ["C", 0.5, 1.0, 0.3916], ["C", 0.6667, 0.3333, 0.3916], ["C", 0.8333, 0.6667, 0.3916], ["C", 0.8333, 0.1667, 0.3916], ["Si", 1.0, 0.5, 0.3531], ["Si", 0.1667, 0.8333, 0.3531], ["Si", 0.0, 0.0, 0.3531], ["Si", 0.1667, 0.3333, 0.3531], ["Si", 0.3333, 0.6667, 0.3531], ["Si", 0.3333, 0.1667, 0.3531], ["Si", 0.5, 0.5, 0.3531], ["Si", 0.6667, 0.8333, 0.3531], ["Si", 0.5, 1.0, 0.3531], ["Si", 0.6667, 0.3333, 0.3531], ["Si", 0.8333, 0.6667, 0.3531], ["Si", 0.8333, 0.1667, 0.3531], ["C", 0.1667, 0.6667, 0.3402], ["C", 0.3333, 0.0, 0.3402], ["C", 0.1667, 0.1667, 0.3402], ["C", 0.3333, 0.5, 0.3402], ["C", 0.5, 0.8333, 0.3402], ["C", 0.5, 0.3333, 0.3402], ["C", 0.6667, 0.6667, 0.3402], ["C", 0.8333, 0.0, 0.3402], ["C", 0.6667, 0.1667, 0.3402], ["C", 0.8333, 0.5, 0.3402], ["C", 0.0, 0.8333, 0.3402], ["C", 0.0, 0.3333, 0.3402], ["H", 0.1667, 0.6667, 0.3184], ["H", 0.3333, 0.0, 0.3184], ["H", 0.1667, 0.1667, 0.3184], ["H", 0.3333, 0.5, 0.3184], ["H", 0.5, 0.8333, 0.3184], ["H", 0.5, 0.3333, 0.3184], ["H", 0.6667, 0.6667, 0.3184], ["H", 0.8333, 0.0, 0.3184], ["H", 0.6667, 0.1667, 0.3184], ["H", 0.8333, 0.5, 0.3184], ["H", 0.0, 0.8333, 0.3184], ["H", 0.0, 0.3333, 0.3184], ["Si", 0.0025, 0.504, 0.9989], ["Si", 0.1668, 0.8374, 0.0], ["Si", 0.9947, 0.9956, 0.9982], ["Si", 0.1647, 0.3351, 0.9996], ["Si", 0.3344, 0.6757, 0.0002], ["Si", 0.3324, 0.1678, 0.9983], ["Si", 0.5035, 0.5029, 0.9985], ["Si", 0.6653, 0.8374, 0.9993], ["Si", 0.5034, 0.0047, 0.9991], ["Si", 0.6646, 0.3305, 0.0003], ["Si", 0.8339, 0.6698, 0.0005], ["Si", 0.8365, 0.1713, 0.0001], ["C", 0.1657, 0.6694, 0.0129], ["C", 0.3359, 0.0039, 0.0122], ["C", 0.1643, 0.1662, 0.0116], ["C", 0.3346, 0.5037, 0.0113], ["C", 0.5012, 0.8382, 0.0132], ["C", 0.4984, 0.3341, 0.0122], ["C", 0.6665, 0.67, 0.0124], ["C", 0.8334, 0.0016, 0.0125], ["C", 0.6677, 0.1673, 0.0132], ["C", 0.8333, 0.5007, 0.0125], ["C", 0.9998, 0.8351, 0.013], ["C", 0.0017, 0.338, 0.0129], ["Si", 0.1662, 0.6669, 0.0512], ["Si", 0.3341, 0.001, 0.0508], ["Si", 0.1661, 0.1662, 0.0505], ["Si", 0.3337, 0.5006, 0.0506], ["Si", 0.5004, 0.8345, 0.0512], ["Si", 0.4993, 0.3333, 0.0508], ["Si", 0.6664, 0.6672, 0.0509], ["Si", 0.8335, 0.0001, 0.0509], ["Si", 0.6665, 0.1663, 0.0513], ["Si", 0.8336, 0.5001, 0.051], ["Si", 1.0, 0.8339, 0.0512], ["Si", 0.0004, 0.3343, 0.0512], ["C", 0.1667, 0.5, 0.064], ["C", 0.3333, 0.8333, 0.064], ["C", 0.1667, 1.0, 0.064], ["C", 0.3333, 0.3333, 0.064], ["C", 0.5, 0.6667, 0.064], ["C", 0.5, 0.1667, 0.064], ["C", 0.6667, 0.5, 0.064], ["C", 0.8333, 0.8333, 0.064], ["C", 0.6667, 1.0, 0.064], ["C", 0.8333, 0.3333, 0.064], ["C", 0.0, 0.6667, 0.064], ["C", 0.0, 0.1667, 0.064], ["Si", 0.1667, 0.5, 0.1026], ["Si", 0.3333, 0.8333, 0.1026], ["Si", 0.1667, 1.0, 0.1026], ["Si", 0.3333, 0.3333, 0.1026], ["Si", 0.5, 0.6667, 0.1026], ["Si", 0.5, 0.1667, 0.1026], ["Si", 0.6667, 0.5, 0.1026], ["Si", 0.8333, 0.8333, 0.1026], ["Si", 0.6667, 1.0, 0.1026], ["Si", 0.8333, 0.3333, 0.1026], ["Si", 0.0, 0.6667, 0.1026], ["Si", 0.0, 0.1667, 0.1026], ["C", 0.1667, 0.6667, 0.1154], ["C", 0.3333, 0.0, 0.1154], ["C", 0.1667, 0.1667, 0.1154], ["C", 0.3333, 0.5, 0.1154], ["C", 0.5, 0.8333, 0.1154], ["C", 0.5, 0.3333, 0.1154], ["C", 0.6667, 0.6667, 0.1154], ["C", 0.8333, 0.0, 0.1154], ["C", 0.6667, 0.1667, 0.1154], ["C", 0.8333, 0.5, 0.1154], ["C", 0.0, 0.8333, 0.1154], ["C", 0.0, 0.3333, 0.1154], ["Si", 0.1667, 0.6667, 0.1539], ["Si", 0.3333, 0.0, 0.1539], ["Si", 0.1667, 0.1667, 0.1539], ["Si", 0.3333, 0.5, 0.1539], ["Si", 0.5, 0.8333, 0.1539], ["Si", 0.5, 0.3333, 0.1539], ["Si", 0.6667, 0.6667, 0.1539], ["Si", 0.8333, 0.0, 0.1539], ["Si", 0.6667, 0.1667, 0.1539], ["Si", 0.8333, 0.5, 0.1539], ["Si", 0.0, 0.8333, 0.1539], ["Si", 0.0, 0.3333, 0.1539], ["C", 1.0, 0.5, 0.1666], ["C", 0.1667, 0.8333, 0.1666], ["C", 0.0, 0.0, 0.1666], ["C", 0.1667, 0.3333, 0.1666], ["C", 0.3333, 0.6667, 0.1666], ["C", 0.3333, 0.1667, 0.1666], ["C", 0.5, 0.5, 0.1666], ["C", 0.6667, 0.8333, 0.1666], ["C", 0.5, 1.0, 0.1666], ["C", 0.6667, 0.3333, 0.1666], ["C", 0.8333, 0.6667, 0.1666], ["C", 0.8333, 0.1667, 0.1666], ["Si", 1.0, 0.5, 0.2051], ["Si", 0.1667, 0.8333, 0.2051], ["Si", 0.0, 0.0, 0.2051], ["Si", 0.1667, 0.3333, 0.2051], ["Si", 0.3333, 0.6667, 0.2051], ["Si", 0.3333, 0.1667, 0.2051], ["Si", 0.5, 0.5, 0.2051], ["Si", 0.6667, 0.8333, 0.2051], ["Si", 0.5, 1.0, 0.2051], ["Si", 0.6667, 0.3333, 0.2051], ["Si", 0.8333, 0.6667, 0.2051], ["Si", 0.8333, 0.1667, 0.2051], ["C", 0.1667, 0.6667, 0.218], ["C", 0.3333, 0.0, 0.218], ["C", 0.1667, 0.1667, 0.218], ["C", 0.3333, 0.5, 0.218], ["C", 0.5, 0.8333, 0.218], ["C", 0.5, 0.3333, 0.218], ["C", 0.6667, 0.6667, 0.218], ["C", 0.8333, 0.0, 0.218], ["C", 0.6667, 0.1667, 0.218], ["C", 0.8333, 0.5, 0.218], ["C", 0.0, 0.8333, 0.218], ["C", 0.0, 0.3333, 0.218], ["H", 0.1667, 0.6667, 0.2398], ["H", 0.3333, 0.0, 0.2398], ["H", 0.1667, 0.1667, 0.2398], ["H", 0.3333, 0.5, 0.2398], ["H", 0.5, 0.8333, 0.2398], ["H", 0.5, 0.3333, 0.2398], ["H", 0.6667, 0.6667, 0.2398], ["H", 0.8333, 0.0, 0.2398], ["H", 0.6667, 0.1667, 0.2398], ["H", 0.8333, 0.5, 0.2398], ["H", 0.0, 0.8333, 0.2398], ["H", 0.0, 0.3333, 0.2398], ["Sr", 0.4959, 0.7135, 0.7587], ["O", 0.2654, 0.8294, 0.9107], ["O", 0.8451, 0.1677, 0.5913], ["Sr", 0.2643, 0.3218, 0.7821], ["Mg", 0.2784, 0.5446, 0.8329], ["Sr", 0.6826, 0.7343, 0.6753], ["O", 0.8253, 0.1726, 0.7769], ["O", 0.5867, 0.2539, 0.7245], ["Mg", 0.931, 0.0654, 0.7768], ["O", 0.9959, 0.5009, 0.5913], ["O", 0.5629, 0.9867, 0.8493], ["O", 0.4321, 0.2731, 0.884], ["Mg", 0.2537, 0.241, 0.6695], ["Mg", 0.1504, 0.4475, 0.7217], ["O", 0.7699, 0.8777, 0.7628], ["O", 0.9736, 0.8896, 0.8929], ["O", 0.661, 0.3333, 0.5922], ["Mg", 0.5675, 0.5559, 0.8116], ["Sr", 0.9747, 0.9024, 0.8446], ["O", 0.3256, 0.1695, 0.9647], ["O", 0.8961, 0.0851, 0.8579], ["Sr", 0.842, 0.6974, 0.779], ["O", 0.0782, 0.4126, 0.8168], ["O", 0.3363, 0.6978, 0.9674], ["Mg", 0.4871, 0.327, 0.6081], ["O", 0.7554, 0.5387, 0.6838], ["O", 0.7775, 0.0671, 0.9113], ["Mg", 0.1497, 0.1586, 0.9512], ["Mg", 0.2024, 0.0155, 0.8026], ["Mg", 0.9145, 0.9007, 0.7331], ["O", 0.8341, 0.6751, 0.5904], ["Sr", 0.3315, 0.5279, 0.9401], ["O", 0.4908, 0.54, 0.9037], ["Sr", 0.0149, 0.7704, 0.9311], ["O", 0.1231, 0.5997, 0.7063], ["O", 0.8394, 0.1767, 0.9673], ["Mg", 0.0326, 0.1705, 0.7147], ["Mg", 0.0158, 0.1844, 0.6092], ["Mg", 0.6874, 0.0208, 0.9485], ["O", 0.5076, 0.6616, 0.7113], ["Sr", 0.845, 0.5345, 0.6258], ["O", 0.9914, 0.9855, 0.9648], ["Mg", 0.2963, 0.3788, 0.8879], ["Sr", 0.6514, 0.5082, 0.8745], ["Mg", 0.3853, 0.2503, 0.8455], ["O", 0.1844, 0.0322, 0.6759], ["O", 0.1732, 0.8449, 0.9672], ["O", 0.5588, 0.5061, 0.7705], ["O", 0.5626, 0.3861, 0.8269], ["Sr", 0.5113, 0.3261, 0.9334], ["O", 0.5026, 0.498, 0.5915], ["O", 0.426, 0.3279, 0.6459], ["Sr", 0.6643, 0.8905, 0.819], ["Sr", 0.8542, 0.4723, 0.7257], ["Sr", 0.5006, 0.4465, 0.723], ["O", 0.9743, 0.7558, 0.7333], ["O", 0.8801, 0.9765, 0.6991], ["Mg", 0.0575, 0.2378, 0.8358], ["O", 0.8942, 0.4942, 0.777], ["O", 0.6638, 0.3237, 0.9673], ["O", 0.1558, 0.3296, 0.966], ["O", 0.5221, 0.0068, 0.5937], ["Sr", 0.1864, 0.9902, 0.6235], ["Sr", 0.6904, 0.7039, 0.9339], ["O", 0.4945, 0.7475, 0.6468], ["Mg", 0.9853, 0.3734, 0.7805], ["Sr", 0.5961, 0.2884, 0.6742], ["Sr", 0.6997, 0.0851, 0.7341], ["Mg", 0.1602, 0.6606, 0.6084], ["O", 0.2709, 0.031, 0.8419], ["O", 0.4502, 0.65, 0.8094], ["O", 0.0021, 0.007, 0.5918], ["O", 0.6613, 0.8458, 0.9661], ["O", 0.0956, 0.6333, 0.6455], ["Sr", 0.3478, 0.5018, 0.6254], ["Sr", 0.6115, 0.2954, 0.7862], ["O", 0.1739, 0.3425, 0.5912], ["Sr", 0.2483, 0.0393, 0.8945], ["O", 0.2692, 0.3559, 0.8461], ["O", 0.9987, 0.5051, 0.9652], ["O", 0.0763, 0.2036, 0.6474], ["Mg", 0.2337, 0.6699, 0.8882], ["O", 0.6722, 0.8364, 0.5912], ["O", 0.1819, 0.481, 0.8986], ["O", 0.0687, 0.095, 0.7472], ["O", 0.3532, 0.1481, 0.7783], ["O", 0.2398, 0.699, 0.8492], ["O", 0.7605, 0.2792, 0.6445], ["O", 0.5129, 0.5069, 0.9651], ["O", 0.1475, 0.1983, 0.9118], ["Mg", 0.834, 0.8335, 0.6083], ["O", 0.0653, 0.1009, 0.8077], ["O", 0.1816, 0.4802, 0.7599], ["O", 0.8357, 0.6678, 0.9672], ["O", 0.9037, 0.8372, 0.6445], ["O", 0.2294, 0.3316, 0.7024], ["Mg", 0.9893, 0.0114, 0.6661], ["Sr", 0.3709, 0.7543, 0.6901], ["Sr", 0.0277, 0.747, 0.6834], ["Mg", 0.6955, 0.1858, 0.6095], ["Mg", 0.5133, 0.833, 0.6111], ["Sr", 0.1607, 0.7124, 0.7572], ["O", 0.3338, 0.1631, 0.5909], ["Mg", 0.9502, 0.0572, 0.8976], ["Sr", 0.0063, 0.5893, 0.8254], ["O", 0.783, 0.5248, 0.9164], ["Sr", 0.9948, 0.3783, 0.6661], ["Sr", 0.3211, 0.0623, 0.7335], ["O", 0.5104, 0.0063, 0.9651], ["O", 0.9381, 0.2899, 0.714], ["O", 0.0883, 0.8062, 0.7994], ["Mg", 0.8205, 0.4919, 0.9536], ["Mg", 0.334, 0.8546, 0.9488], ["O", 0.3373, 0.6751, 0.5922], ["Mg", 0.3608, 0.9083, 0.8447], ["Mg", 0.7186, 0.0677, 0.8745], ["O", 0.1708, 0.8272, 0.591], ["O", 0.7547, 0.7148, 0.8257], ["Sr", 0.9795, 0.3277, 0.9311], ["O", 0.4105, 0.8867, 0.7357]]}, "structure_after_r2scan": {"lattice_angstrom": [[9.228, 5.328, 0.0], [-9.228, 5.328, 0.0], [0.0, 0.0, 49.093]], "sites_fractional": [["Si", 0.9975, 0.4962, 0.5584], ["Si", 0.1667, 0.8307, 0.5583], ["Si", 0.0019, 0.9999, 0.5578], ["Si", 0.1691, 0.3355, 0.5583], ["Si", 0.3334, 0.666, 0.5582], ["Si", 0.3317, 0.1638, 0.5579], ["Si", 0.5017, 0.5012, 0.5586], ["Si", 0.6679, 0.8326, 0.5581], ["Si", 0.5016, 1.0, 0.5599], ["Si", 0.666, 0.334, 0.5581], ["Si", 0.8333, 0.6656, 0.5576], ["Si", 0.8366, 0.1659, 0.558], ["C", 0.1661, 0.6641, 0.5456], ["C", 0.3348, 0.9982, 0.5461], ["C", 0.167, 0.1669, 0.5455], ["C", 0.3353, 0.5012, 0.5457], ["C", 0.5006, 0.8337, 0.5463], ["C", 0.4994, 0.3327, 0.5457], ["C", 0.6668, 0.6665, 0.5452], ["C", 0.8344, 0.9989, 0.5454], ["C", 0.6678, 0.1666, 0.5465], ["C", 0.8324, 0.4986, 0.5454], ["C", 0.0016, 0.8334, 0.5455], ["C", 0.0011, 0.3325, 0.5453], ["Si", 0.1665, 0.666, 0.5071], ["Si", 0.3338, 0.9994, 0.5073], ["Si", 0.1664, 0.1666, 0.507], ["Si", 0.3336, 0.5002, 0.5071], ["Si", 0.4999, 0.8335, 0.5072], ["Si", 0.4999, 0.3334, 0.507], ["Si", 0.6664, 0.6665, 0.5069], ["Si", 0.8336, 0.9997, 0.5069], ["Si", 0.6666, 0.1665, 0.5073], ["Si", 0.833, 0.4995, 0.5069], ["Si", 0.0004, 0.8335, 0.507], ["Si", 0.0002, 0.3332, 0.507], ["C", 0.1667, 0.5, 0.4942], ["C", 0.3333, 0.8333, 0.4942], ["C", 0.1667, 1.0, 0.4942], ["C", 0.3333, 0.3333, 0.4942], ["C", 0.5, 0.6667, 0.4942], ["C", 0.5, 0.1667, 0.4942], ["C", 0.6667, 0.5, 0.4942], ["C", 0.8333, 0.8333, 0.4942], ["C", 0.6667, 1.0, 0.4942], ["C", 0.8333, 0.3333, 0.4942], ["C", 0.0, 0.6667, 0.4942], ["C", 0.0, 0.1667, 0.4942], ["Si", 0.1667, 0.5, 0.4556], ["Si", 0.3333, 0.8333, 0.4556], ["Si", 0.1667, 1.0, 0.4556], ["Si", 0.3333, 0.3333, 0.4556], ["Si", 0.5, 0.6667, 0.4556], ["Si", 0.5, 0.1667, 0.4556], ["Si", 0.6667, 0.5, 0.4556], ["Si", 0.8333, 0.8333, 0.4556], ["Si", 0.6667, 1.0, 0.4556], ["Si", 0.8333, 0.3333, 0.4556], ["Si", 0.0, 0.6667, 0.4556], ["Si", 0.0, 0.1667, 0.4556], ["C", 0.1667, 0.6667, 0.4428], ["C", 0.3333, 0.0, 0.4428], ["C", 0.1667, 0.1667, 0.4428], ["C", 0.3333, 0.5, 0.4428], ["C", 0.5, 0.8333, 0.4428], ["C", 0.5, 0.3333, 0.4428], ["C", 0.6667, 0.6667, 0.4428], ["C", 0.8333, 0.0, 0.4428], ["C", 0.6667, 0.1667, 0.4428], ["C", 0.8333, 0.5, 0.4428], ["C", 0.0, 0.8333, 0.4428], ["C", 0.0, 0.3333, 0.4428], ["Si", 0.1667, 0.6667, 0.4043], ["Si", 0.3333, 0.0, 0.4043], ["Si", 0.1667, 0.1667, 0.4043], ["Si", 0.3333, 0.5, 0.4043], ["Si", 0.5, 0.8333, 0.4043], ["Si", 0.5, 0.3333, 0.4043], ["Si", 0.6667, 0.6667, 0.4043], ["Si", 0.8333, 0.0, 0.4043], ["Si", 0.6667, 0.1667, 0.4043], ["Si", 0.8333, 0.5, 0.4043], ["Si", 0.0, 0.8333, 0.4043], ["Si", 0.0, 0.3333, 0.4043], ["C", 1.0, 0.5, 0.3916], ["C", 0.1667, 0.8333, 0.3916], ["C", 0.0, 0.0, 0.3916], ["C", 0.1667, 0.3333, 0.3916], ["C", 0.3333, 0.6667, 0.3916], ["C", 0.3333, 0.1667, 0.3916], ["C", 0.5, 0.5, 0.3916], ["C", 0.6667, 0.8333, 0.3916], ["C", 0.5, 1.0, 0.3916], ["C", 0.6667, 0.3333, 0.3916], ["C", 0.8333, 0.6667, 0.3916], ["C", 0.8333, 0.1667, 0.3916], ["Si", 1.0, 0.5, 0.3531], ["Si", 0.1667, 0.8333, 0.3531], ["Si", 0.0, 0.0, 0.3531], ["Si", 0.1667, 0.3333, 0.3531], ["Si", 0.3333, 0.6667, 0.3531], ["Si", 0.3333, 0.1667, 0.3531], ["Si", 0.5, 0.5, 0.3531], ["Si", 0.6667, 0.8333, 0.3531], ["Si", 0.5, 1.0, 0.3531], ["Si", 0.6667, 0.3333, 0.3531], ["Si", 0.8333, 0.6667, 0.3531], ["Si", 0.8333, 0.1667, 0.3531], ["C", 0.1667, 0.6667, 0.3402], ["C", 0.3333, 0.0, 0.3402], ["C", 0.1667, 0.1667, 0.3402], ["C", 0.3333, 0.5, 0.3402], ["C", 0.5, 0.8333, 0.3402], ["C", 0.5, 0.3333, 0.3402], ["C", 0.6667, 0.6667, 0.3402], ["C", 0.8333, 0.0, 0.3402], ["C", 0.6667, 0.1667, 0.3402], ["C", 0.8333, 0.5, 0.3402], ["C", 0.0, 0.8333, 0.3402], ["C", 0.0, 0.3333, 0.3402], ["H", 0.1667, 0.6667, 0.3184], ["H", 0.3333, 0.0, 0.3184], ["H", 0.1667, 0.1667, 0.3184], ["H", 0.3333, 0.5, 0.3184], ["H", 0.5, 0.8333, 0.3184], ["H", 0.5, 0.3333, 0.3184], ["H", 0.6667, 0.6667, 0.3184], ["H", 0.8333, 0.0, 0.3184], ["H", 0.6667, 0.1667, 0.3184], ["H", 0.8333, 0.5, 0.3184], ["H", 0.0, 0.8333, 0.3184], ["H", 0.0, 0.3333, 0.3184], ["Si", 0.0019, 0.5021, 0.9992], ["Si", 0.166, 0.8357, 0.0002], ["Si", 0.9924, 0.9931, 0.9988], ["Si", 0.1634, 0.3329, 1.0], ["Si", 0.3331, 0.6727, 0.0006], ["Si", 0.3311, 0.1655, 0.9989], ["Si", 0.5029, 0.501, 0.999], ["Si", 0.6637, 0.8344, 0.0], ["Si", 0.5019, 0.0022, 0.9997], ["Si", 0.6621, 0.327, 0.001], ["Si", 0.8332, 0.6678, 0.0007], ["Si", 0.8348, 0.1689, 0.0006], ["C", 0.1649, 0.6679, 0.0129], ["C", 0.3344, 0.0019, 0.0123], ["C", 0.163, 0.1643, 0.0117], ["C", 0.3337, 0.5015, 0.0113], ["C", 0.4997, 0.8355, 0.0133], ["C", 0.4973, 0.3323, 0.0124], ["C", 0.6663, 0.668, 0.0125], ["C", 0.8317, 0.9997, 0.0127], ["C", 0.6666, 0.1652, 0.0135], ["C", 0.832, 0.4985, 0.0123], ["C", 0.999, 0.833, 0.013], ["C", 0.0007, 0.3362, 0.0129], ["Si", 0.1659, 0.6666, 0.0512], ["Si", 0.3339, 0.0006, 0.051], ["Si", 0.1657, 0.1658, 0.0507], ["Si", 0.3335, 0.5002, 0.0507], ["Si", 0.5001, 0.8341, 0.0514], ["Si", 0.4991, 0.3329, 0.051], ["Si", 0.6664, 0.6669, 0.0511], ["Si", 0.8331, 0.9997, 0.0511], ["Si", 0.6663, 0.1658, 0.0515], ["Si", 0.8334, 0.4997, 0.051], ["Si", 0.9998, 0.8334, 0.0512], ["Si", 0.0001, 0.334, 0.0512], ["C", 0.1667, 0.5, 0.064], ["C", 0.3333, 0.8333, 0.064], ["C", 0.1667, 1.0, 0.064], ["C", 0.3333, 0.3333, 0.064], ["C", 0.5, 0.6667, 0.064], ["C", 0.5, 0.1667, 0.064], ["C", 0.6667, 0.5, 0.064], ["C", 0.8333, 0.8333, 0.064], ["C", 0.6667, 1.0, 0.064], ["C", 0.8333, 0.3333, 0.064], ["C", 0.0, 0.6667, 0.064], ["C", 0.0, 0.1667, 0.064], ["Si", 0.1667, 0.5, 0.1026], ["Si", 0.3333, 0.8333, 0.1026], ["Si", 0.1667, 1.0, 0.1026], ["Si", 0.3333, 0.3333, 0.1026], ["Si", 0.5, 0.6667, 0.1026], ["Si", 0.5, 0.1667, 0.1026], ["Si", 0.6667, 0.5, 0.1026], ["Si", 0.8333, 0.8333, 0.1026], ["Si", 0.6667, 1.0, 0.1026], ["Si", 0.8333, 0.3333, 0.1026], ["Si", 0.0, 0.6667, 0.1026], ["Si", 0.0, 0.1667, 0.1026], ["C", 0.1667, 0.6667, 0.1154], ["C", 0.3333, 0.0, 0.1154], ["C", 0.1667, 0.1667, 0.1154], ["C", 0.3333, 0.5, 0.1154], ["C", 0.5, 0.8333, 0.1154], ["C", 0.5, 0.3333, 0.1154], ["C", 0.6667, 0.6667, 0.1154], ["C", 0.8333, 0.0, 0.1154], ["C", 0.6667, 0.1667, 0.1154], ["C", 0.8333, 0.5, 0.1154], ["C", 0.0, 0.8333, 0.1154], ["C", 0.0, 0.3333, 0.1154], ["Si", 0.1667, 0.6667, 0.1539], ["Si", 0.3333, 0.0, 0.1539], ["Si", 0.1667, 0.1667, 0.1539], ["Si", 0.3333, 0.5, 0.1539], ["Si", 0.5, 0.8333, 0.1539], ["Si", 0.5, 0.3333, 0.1539], ["Si", 0.6667, 0.6667, 0.1539], ["Si", 0.8333, 0.0, 0.1539], ["Si", 0.6667, 0.1667, 0.1539], ["Si", 0.8333, 0.5, 0.1539], ["Si", 0.0, 0.8333, 0.1539], ["Si", 0.0, 0.3333, 0.1539], ["C", 1.0, 0.5, 0.1666], ["C", 0.1667, 0.8333, 0.1666], ["C", 0.0, 0.0, 0.1666], ["C", 0.1667, 0.3333, 0.1666], ["C", 0.3333, 0.6667, 0.1666], ["C", 0.3333, 0.1667, 0.1666], ["C", 0.5, 0.5, 0.1666], ["C", 0.6667, 0.8333, 0.1666], ["C", 0.5, 1.0, 0.1666], ["C", 0.6667, 0.3333, 0.1666], ["C", 0.8333, 0.6667, 0.1666], ["C", 0.8333, 0.1667, 0.1666], ["Si", 1.0, 0.5, 0.2051], ["Si", 0.1667, 0.8333, 0.2051], ["Si", 0.0, 0.0, 0.2051], ["Si", 0.1667, 0.3333, 0.2051], ["Si", 0.3333, 0.6667, 0.2051], ["Si", 0.3333, 0.1667, 0.2051], ["Si", 0.5, 0.5, 0.2051], ["Si", 0.6667, 0.8333, 0.2051], ["Si", 0.5, 1.0, 0.2051], ["Si", 0.6667, 0.3333, 0.2051], ["Si", 0.8333, 0.6667, 0.2051], ["Si", 0.8333, 0.1667, 0.2051], ["C", 0.1667, 0.6667, 0.218], ["C", 0.3333, 0.0, 0.218], ["C", 0.1667, 0.1667, 0.218], ["C", 0.3333, 0.5, 0.218], ["C", 0.5, 0.8333, 0.218], ["C", 0.5, 0.3333, 0.218], ["C", 0.6667, 0.6667, 0.218], ["C", 0.8333, 0.0, 0.218], ["C", 0.6667, 0.1667, 0.218], ["C", 0.8333, 0.5, 0.218], ["C", 0.0, 0.8333, 0.218], ["C", 0.0, 0.3333, 0.218], ["H", 0.1667, 0.6667, 0.2398], ["H", 0.3333, 0.0, 0.2398], ["H", 0.1667, 0.1667, 0.2398], ["H", 0.3333, 0.5, 0.2398], ["H", 0.5, 0.8333, 0.2398], ["H", 0.5, 0.3333, 0.2398], ["H", 0.6667, 0.6667, 0.2398], ["H", 0.8333, 0.0, 0.2398], ["H", 0.6667, 0.1667, 0.2398], ["H", 0.8333, 0.5, 0.2398], ["H", 0.0, 0.8333, 0.2398], ["H", 0.0, 0.3333, 0.2398], ["Sr", 0.4839, 0.6929, 0.7589], ["O", 0.2696, 0.8191, 0.9107], ["O", 0.8422, 0.1642, 0.5917], ["Sr", 0.2533, 0.3029, 0.7824], ["Mg", 0.266, 0.5246, 0.8333], ["Sr", 0.6683, 0.7193, 0.6746], ["O", 0.811, 0.1514, 0.7774], ["O", 0.5726, 0.2334, 0.725], ["Mg", 0.9204, 0.0476, 0.7769], ["O", 0.9942, 0.4966, 0.5916], ["O", 0.5528, 0.9628, 0.85], ["O", 0.4258, 0.2605, 0.8847], ["Mg", 0.2437, 0.2288, 0.6693], ["Mg", 0.1349, 0.427, 0.7223], ["O", 0.7585, 0.8572, 0.7638], ["O", 0.9693, 0.874, 0.8942], ["O", 0.6587, 0.3303, 0.5924], ["Mg", 0.557, 0.5348, 0.8121], ["Sr", 0.9663, 0.8853, 0.846], ["O", 0.3237, 0.1665, 0.9651], ["O", 0.8879, 0.0643, 0.8589], ["Sr", 0.8335, 0.6798, 0.7797], ["O", 0.063, 0.3911, 0.8177], ["O", 0.3338, 0.6915, 0.9676], ["Mg", 0.484, 0.3235, 0.6078], ["O", 0.7328, 0.5215, 0.6871], ["O", 0.7698, 0.048, 0.9122], ["Mg", 0.1463, 0.1525, 0.9523], ["Mg", 0.1905, 0.9959, 0.8034], ["Mg", 0.9018, 0.8825, 0.7333], ["O", 0.8317, 0.6694, 0.5905], ["Sr", 0.3316, 0.5231, 0.9408], ["O", 0.4894, 0.5356, 0.9033], ["Sr", 0.0153, 0.7477, 0.9315], ["O", 0.107, 0.5801, 0.7075], ["O", 0.8367, 0.173, 0.9676], ["Mg", 0.0225, 0.1523, 0.7143], ["Mg", 0.0114, 0.1769, 0.6086], ["Mg", 0.6844, 0.0143, 0.9497], ["O", 0.4949, 0.6464, 0.7115], ["Sr", 0.8415, 0.5243, 0.6241], ["O", 0.9861, 0.982, 0.9654], ["Mg", 0.29, 0.3647, 0.8883], ["Sr", 0.645, 0.4956, 0.8755], ["Mg", 0.378, 0.2327, 0.8463], ["O", 0.175, 0.0199, 0.6771], ["O", 0.1731, 0.8435, 0.9671], ["O", 0.5471, 0.4865, 0.7705], ["O", 0.5539, 0.3651, 0.827], ["Sr", 0.5071, 0.321, 0.9348], ["O", 0.5013, 0.4962, 0.592], ["O", 0.4192, 0.3181, 0.6464], ["Sr", 0.6552, 0.8698, 0.8191], ["Sr", 0.8396, 0.4512, 0.726], ["Sr", 0.4964, 0.4343, 0.7216], ["O", 0.9636, 0.7391, 0.7339], ["O", 0.8675, 0.9579, 0.6992], ["Mg", 0.0464, 0.2173, 0.8363], ["O", 0.8808, 0.4744, 0.7773], ["O", 0.658, 0.3167, 0.9678], ["O", 0.1544, 0.3263, 0.9662], ["O", 0.5165, 0.0024, 0.5941], ["Sr", 0.1839, 0.9899, 0.6227], ["Sr", 0.6941, 0.7053, 0.9347], ["O", 0.4862, 0.7439, 0.6473], ["Mg", 0.9706, 0.3526, 0.7812], ["Sr", 0.5835, 0.2717, 0.6739], ["Sr", 0.6883, 0.0642, 0.7339], ["Mg", 0.158, 0.6564, 0.6086], ["O", 0.2599, 0.0131, 0.843], ["O", 0.4391, 0.6291, 0.8099], ["O", 0.9998, 0.0011, 0.5922], ["O", 0.6575, 0.8391, 0.9666], ["O", 0.0931, 0.618, 0.6465], ["Sr", 0.3415, 0.4963, 0.6244], ["Sr", 0.5973, 0.2763, 0.7854], ["O", 0.17, 0.3375, 0.5916], ["Sr", 0.2433, 0.0273, 0.8967], ["O", 0.2593, 0.3361, 0.8462], ["O", 0.9978, 0.5032, 0.9651], ["O", 0.0638, 0.1867, 0.6477], ["Mg", 0.2382, 0.6586, 0.8884], ["O", 0.6704, 0.8333, 0.5918], ["O", 0.1782, 0.4678, 0.8985], ["O", 0.0565, 0.0775, 0.7473], ["O", 0.3399, 0.1267, 0.7787], ["O", 0.2289, 0.6805, 0.8494], ["O", 0.7504, 0.2682, 0.6447], ["O", 0.5137, 0.5047, 0.9654], ["O", 0.1432, 0.1854, 0.9124], ["Mg", 0.8317, 0.8271, 0.608], ["O", 0.0518, 0.0797, 0.8081], ["O", 0.1666, 0.4584, 0.7607], ["O", 0.8349, 0.663, 0.9672], ["O", 0.8917, 0.8184, 0.6451], ["O", 0.2193, 0.317, 0.7028], ["Mg", 0.9786, 0.9939, 0.6661], ["Sr", 0.3532, 0.7339, 0.6898], ["Sr", 0.0116, 0.7275, 0.6831], ["Mg", 0.69, 0.1797, 0.6089], ["Mg", 0.5097, 0.8286, 0.6108], ["Sr", 0.147, 0.6923, 0.757], ["O", 0.3304, 0.1606, 0.5911], ["Mg", 0.9458, 0.0426, 0.8993], ["Sr", 0.9945, 0.5699, 0.8263], ["O", 0.7836, 0.5089, 0.9163], ["Sr", 0.9836, 0.3608, 0.6655], ["Sr", 0.3061, 0.0428, 0.7333], ["O", 0.509, 0.0029, 0.9657], ["O", 0.9243, 0.2691, 0.7141], ["O", 0.0795, 0.7861, 0.7999], ["Mg", 0.8154, 0.4832, 0.9548], ["Mg", 0.3349, 0.8501, 0.9496], ["O", 0.3346, 0.6711, 0.5924], ["Mg", 0.3502, 0.8905, 0.8457], ["Mg", 0.7082, 0.0396, 0.8754], ["O", 0.1669, 0.8231, 0.5917], ["O", 0.7453, 0.6937, 0.8268], ["Sr", 0.9771, 0.321, 0.9323], ["O", 0.3962, 0.8665, 0.7361]]}, "definitions": "The barrier for holes is the channel's valence edge less the insulator's, and that for electrons is the insulator's conduction edge less the channel's. By our own rule, the glass's valence edge passes over one filled level for every 20 anions, which in oxides usually puts it 0.2 to 0.7 eV under the highest, and with nitrogen can put it further. Its conduction edge passes over up to as many empty levels that are spread over fewer than ten atoms.", "run_times": ["r²SCAN and HSE06 on the channel's crystal (8 atoms): 8 s on 16 vCPUs (Intel Xeon).", "melt, quench and vibrations of the glass with PET-MAD, 6 runs (116 atoms): 2,060 to 2,735 s each on 4 vCPUs (AMD EPYC).", "r²SCAN relaxation of the glass in the DFT code, 6 runs (116 atoms): 131 to 851 s each on 16 vCPUs (AMD EPYC).", "levels of the glass in the DFT code, once with HSE06 and twice with dielectric-dependent PBE0, 6 runs (116 atoms): 345 to 571 s each on 16 vCPUs (AMD EPYC, Intel Xeon).", "melt and quench of the insulator on the channel with PET-MAD, 10 runs (288 atoms): 709 to 2,894 s each on 16 vCPUs (AMD EPYC, Intel Xeon).", "r²SCAN relaxation of the stack in the DFT code, 10 runs (384 atoms): 237 to 1,064 s each on 16 vCPUs (AMD EPYC, Intel Xeon)."]}